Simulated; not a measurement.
{"formula": "BiTaO4", "space_group": "Pnna", "property": "band gap", "method": {"name": "HSE06, without phonons or spin–orbit coupling, but for the values that name the coupling", "program": "dft", "known_error": "In our tests on 35 oxides of early transition metals to which it gave over 4 eV, HSE06's gap was always wider than the measured one, mostly an edge of absorption, by 1.0 eV on average."}, "notes": ["HSE06's band edges were sought on its k-mesh, at points where the ground state's bands lie at or near their edges, and where its own levels pointed to a narrower gap. So a place that symmetry doesn't fix is usually taken from those bands, and is only rough.", "The change that spin–orbit coupling makes to the gap is from HSE06 made self-consistent with it.", "Coordinates of k are in the reciprocal axes of the conventional cell."], "values": {"band_gap_eV": 4.47, "gap_type": "indirect, but nearly direct", "valence_top_at": "Γ", "conduction_bottom_at": "near k = (0.19, 0, 0)", "least_direct_gap_eV": 4.49, "least_direct_gap_at": "Γ", "band_gap_with_spin_orbit_eV": 4.19, "gap_type_with_spin_orbit": "direct, or nearly so", "least_direct_gap_with_spin_orbit_eV": 4.19}, "measured": ["Measured on BiTaO4 (P-1): band gap 2.77 eV (powder, UV-visible diffuse reflectance).", "Measured on TaBiO4 (P-1): band gap 3.06 eV (powder, UV-vis diffuse reflectance).", "Measured on BiTaO4 (phase not stated): band gap 2.7 eV."], "structure": {"cell": {"a": 5.66, "b": 11.8, "c": 4.984}, "sites": [["Bi", "4c", 0.25, 0, 0.2209], ["Ta", "4d", 0.6363, 0.25, 0.25], ["O", "8e", 0.0848, 0.0977, 0.9123], ["O", "8e", 0.1435, 0.6959, 0.0059]], "relaxed_in": "r²SCAN", "starting_structure": "a measured one from the Crystallography Open Database"}, "ground_state": {"method": "r²SCAN", "program": "dft", "energy_above_hull_meV_per_atom": 0, "band_gap_eV": 3.54, "band_gap_with_spin_orbit_eV": 3.27, "magnetic_order": "none"}, "notes_on_the_results": {"notes": ["At their nearest, the two edges' k-points lie 0.21 Å⁻¹ apart."]}, "run_times": {"this_property": ["HSE06 single point with band energies, 2 runs (24 atoms, 18 k-points): 52 s (bands at 3 k-points) and 53 s (bands at 1 k-point) on 16 vCPUs (AMD EPYC).", "HSE06+SOC single point with band energies (24 atoms, 18 k-points, bands at 1 k-point): 3.6 min on 32 vCPUs (AMD EPYC).", "Together these used 2.4 vCPU-hours."]}}